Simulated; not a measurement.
{"formula": "K2TlPuO6", "space_group": "Fm-3m", "property": "relaxed structure and formation energy", "method": {"name": "r²SCAN", "program": "dft", "known_error": "On compounds of Pa to Cm in our tests, with or without rVV10, it missed over 50 measured formation enthalpies by 0.07 to 0.08 eV per atom and 147 volumes by 2.2% on average."}, "notes": ["A learned potential took the relaxation's first steps, and DFT finished it. No distortion of lower symmetry was looked for, except any that an order of spins or orbitals brings, so the crystal may be unstable against one.", "The values with spin–orbit coupling rest on a further run, with no atom moved and the spins started along c. All the others leave it out. With Pa to Cm we haven't tested the coupling's effect on the formation energy against measurement, and it can differ much between functionals and between programs.", "The hull is built from a list of measured and predicted phases of these elements, in the same method. Most of those were relaxed by a learned potential and then loosely by DFT, which in a few left the potential's cell as it was.", "In our tests the cohesive energies of Th to Cm missed by up to 1 eV per atom.", "Without spin–orbit coupling, which lowers free atoms of Tl, Pb, Bi and Po, the cohesive energy is too high.", "The density takes Pu's mass number as 244.", "The formation energy is relative to bcc K, hcp Tl, distorted δ-Pu (not its usual form, antiferromagnetic in r²SCAN, unlike the real metal) and O₂ molecules.", "Our list of phases has no other structure of this formula, so none was compared.", "A partly filled 5f shell has several states in r²SCAN, and a calculation can end in one that is up to 0.1 eV per atom above the lowest, with another gap and another ranking of the magnetic orders.", "The moments on plutonium are the spins alone, without the orbital moment, which opposes the spin and is usually as large or larger. The real moments on plutonium, and their order, may be quite different, or they may vanish.", "Plutonium has no stable isotope, so this crystal is radioactive.", "Its gap is called direct or indirect in the zone of the magnetic cell, which is twice as large as the crystal's primitive cell and folds its bands. r²SCAN puts the filled 5f levels of plutonium too high and the empty ones too low, so the real gap may be much wider than r²SCAN's, as it was by 1.5 to 2 eV in our tests of three dioxides.", "With spin–orbit coupling a gap in r²SCAN is usually too narrow, so it needn't be nearer the real one than the gap without.", "r²SCAN can choose the wrong magnetic order, or give one to a crystal that really has none."], "structure": {"cell": {"a": 8.463}, "sites": [["K", "8c", 0.25, 0.25, 0.25], ["Tl", "4a", 0, 0, 0], ["Pu", "4b", 0.5, 0.5, 0.5], ["O", "24e", 0.2643, 0, 0]], "relaxed_in": "r²SCAN", "before_relaxation": {"source": "a calculated one from the Alexandria database", "space_group": "Fm-3m", "cell": {"a": 8.585}, "sites": [["K", "8c", 0.25, 0.25, 0.25], ["Tl", "4a", 0, 0, 0], ["Pu", "4b", 0.5, 0.5, 0.5], ["O", "24e", 0.2655, 0, 0]]}}, "values": {"formation_energy_eV_per_atom": -1.92, "energy_above_hull_meV_per_atom": 9, "cohesive_energy_eV_per_atom": 4.33, "band_gap_eV": 1.35, "gap_is_direct": true, "least_direct_gap_eV": 1.35, "density_g_per_cm3": 6.82, "volume_Å3_per_atom": 15.15, "magnetic_order": "antiferromagnetic", "kind_of_order_is_decided_in_this_method": true, "net_moment_μB_per_formula_unit": 0.0, "formation_energy_with_spin_orbit_eV_per_atom": -1.97, "band_gap_with_spin_orbit_eV": 1.12, "dimensions_of_bonding": 3, "is_polar": false, "nearest_neighbours_Å": {"Pu–O": 1.99, "Tl–O": 2.24, "K–O": 2.99}, "neighbours": {"K": "12 O at 2.99 Å [KO₁₂ cuboctahedron]", "Tl": "6 O at 2.24 Å [TlO₆ octahedron]", "Pu": "6 O at 1.99 Å [PuO₆ octahedron]", "O": "1 Pu at 1.99 Å, 1 Tl at 2.24 Å and 4 K at 2.99 Å"}, "shortest_distances_of_other_pairs_Å": {"K–Tl": 3.66, "K–Pu": 3.66}, "lowest_mixture_of_other_formulas": [{"formula": "K5Pu3O12", "space_group": "P-62m", "share_of_atoms": 0.5, "formation_energy_eV_per_atom": -2.46, "structure_is_from": "Alexandria"}, {"formula": "Tl2O3", "space_group": "Ia-3", "share_of_atoms": 0.25, "formation_energy_eV_per_atom": -0.783, "structure_is_from": "the Materials Project"}, {"formula": "K2PuO4", "space_group": "I4/mmm", "share_of_atoms": 0.175, "formation_energy_eV_per_atom": -2.475, "structure_is_from": "the Materials Project"}, {"formula": "KO2", "space_group": "P2_1/c", "share_of_atoms": 0.075, "formation_energy_eV_per_atom": -0.941, "structure_is_from": "the Materials Project"}], "energy_above_that_mixture_meV_per_atom": 9}, "notes_on_the_results": {"notes": ["Through its 6 O, Tl shares corners with 6 Pu. Through its 6 O, Pu shares corners with 6 Tl. That count leaves out K."]}, "run_times": {"relaxation_and_ground_state": ["The learned potential PET-OMat, first guess at the structure, which DFT may not use (10 atoms): 7 s on 4 vCPUs (AMD EPYC).", "r²SCAN single point, 8 runs: from 5 s (10 atoms, 4×4×4 k-mesh, light settings) to 36 s (20 atoms, 32 k-points, spin-polarised, light settings) on 4 vCPUs (Intel Xeon), summing to 2.9 min.", "r²SCAN single point, 3 runs (20 atoms, spin-polarised): from 14 s (32 k-points, light settings) to 54 s (216 k-points) on 16 vCPUs (Intel Xeon), summing to 83 s.", "r²SCAN relaxation (10 atoms, 4×4×4 k-mesh, spin-polarised, 4 steps): 39 s on 4 vCPUs (Intel Xeon).", "r²SCAN single point with band energies, 3 runs (20 atoms, 216 k-points, spin-polarised): from 19 s (bands at 65 k-points) to 44 s (bands at 27 k-points) on 16 vCPUs, summing to 1.8 min.", "r²SCAN single point with band energies (20 atoms, 36 k-points, bands at 10 k-points, spin-polarised): 52 s on 4 vCPUs (Intel Xeon).", "r²SCAN+SOC single point with band energies, 2 runs (20 atoms, 36 k-points): 2.5 min (bands at 10 k-points) and 9.2 min (with a search for the band edges over many further k-points) on 16 vCPUs (Intel Xeon).", "Together these used 4.3 vCPU-hours."]}}